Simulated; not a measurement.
{"formula": "La2S3", "space_group": "P2_1/m", "property": "relaxed structure and formation energy", "method": {"name": "r²SCAN+rVV10", "program": "dft"}, "notes": ["A learned potential took the relaxation's first steps, and DFT finished it. No distortion of lower symmetry was looked for, except any that an order of spins or orbitals brings, so the crystal may be unstable against one.", "The hull is built from a list of measured and predicted phases of these elements, in the same method. Most of those were relaxed by a learned potential and then loosely by DFT, which in a few left the potential's cell as it was.", "A label such as La1 counts that element's sites, in the structure's order.", "The formation energy is relative to double hcp La and orthorhombic S₈.", "The gap in r²SCAN+rVV10 is typically 20 to 30% too narrow, by our tests."], "values": {"formation_energy_eV_per_atom": -2.485, "energy_above_hull_meV_per_atom": 53, "cohesive_energy_eV_per_atom": 6.02, "band_gap_eV": 1.53, "gap_is_direct": true, "least_direct_gap_eV": 1.53, "density_g_per_cm3": 4.59, "volume_Å3_per_atom": 27.08, "magnetic_order": "none", "dimensions_of_bonding": 3, "is_polar": false, "nearest_neighbours_Å": {"La–S": 2.79}, "neighbours": {"La1": "8 S at 2.97 to 3.20 Å", "La2 and La3": "6 S at 2.79 to 2.96 Å [LaS₆ octahedron, angles 80 to 99°]", "La4": "7 S at 2.84 to 3.09 Å", "S1, S4 and S6": "5 La at 2.88 to 3.20 Å", "S2, S3 and S5": "4 La at 2.79 to 3.00 Å"}, "lowest_mixture_of_other_formulas": [{"formula": "La15S22", "space_group": "C2/m", "share_of_atoms": 0.911, "formation_energy_eV_per_atom": -2.482, "structure_is_by_analogy": true}, {"formula": "La10S19", "space_group": "P4_2/n", "share_of_atoms": 0.089, "formation_energy_eV_per_atom": -2.245, "structure_is_from": "the Materials Project"}], "energy_above_that_mixture_meV_per_atom": -24}, "measured": ["Measured on La2S3 (phase not stated): band gap 2.77 eV.", "Measured on La2S3 (phase not stated): band gap 2.8 eV.", "Measured on La2S3 (phase not stated): cohesive energy 683.6 kcal/mol.", "Measured on La2S3 (phase not stated): cohesive energy 6.04 eV per atom (heats of formation).", "Measured on La2S3 (cubic, I-43d): density 4.9 g/cm³ (298 K).", "Measured on La2S3 (phase not stated): density 4.91 g/cm³ (hexagonal).", "Measured on La2S3 (phase not stated): formation enthalpy -1222.3 kJ/mol (298 K).", "Measured on La2S3 (phase not stated): formation enthalpy -1284 kJ/mol (298 K).", "Measured on La2S3 (phase not stated): formation enthalpy -289 kcal/mol (298 K).", "Measured on La2S3 (γ, Th3P4-defect structure, I-43d): optical gap 2.8 eV.", "Measured on La2S3 (γ, Th3P4-defect structure, I-43d): optical gap 2.9 eV.", "Measured on La2S3 (Pnma): volume 25.78 Å³/atom (diffraction)."], "structure": {"cell": {"a": 11.457, "b": 4.194, "c": 11.813, "beta": 107.46}, "sites": [["La", "2e", 0.0471, 0.25, 0.188], ["La", "2e", 0.1625, 0.25, 0.5834], ["La", "2e", 0.4335, 0.25, 0.3295], ["La", "2e", 0.6831, 0.25, 0.0075], ["S", "2e", 0.1109, 0.25, 0.9591], ["S", "2e", 0.4027, 0.25, 0.5638], ["S", "2e", 0.4756, 0.25, 0.109], ["S", "2e", 0.7444, 0.25, 0.7791], ["S", "2e", 0.8133, 0.25, 0.2535], ["S", "2e", 0.9171, 0.25, 0.5999]], "relaxed_in": "r²SCAN+rVV10", "before_relaxation": {"source": "a calculated one from the Open Quantum Materials Database", "space_group": "P2_1/m", "cell": {"a": 11.459, "b": 4.206, "c": 11.805, "beta": 107.43}, "sites": [["La", "2e", 0.0473, 0.25, 0.1878], ["La", "2e", 0.1618, 0.25, 0.5846], ["La", "2e", 0.4356, 0.25, 0.3297], ["La", "2e", 0.6831, 0.25, 0.0058], ["S", "2e", 0.1102, 0.25, 0.9595], ["S", "2e", 0.4015, 0.25, 0.5623], ["S", "2e", 0.4754, 0.25, 0.1084], ["S", "2e", 0.7428, 0.25, 0.7772], ["S", "2e", 0.8141, 0.25, 0.2524], ["S", "2e", 0.9166, 0.25, 0.5988]]}}, "notes_on_the_results": {"notes": ["Through its 6 to 8 S, each La shares faces with 0 to 3 La, edges with 7 to 8 La, and corners with 5 to 7 La.", "The crystal lies 53 meV per atom above another structure of this formula, a measured one (COD 1527122) in space group Pnma. That structure has a formation energy of −2.538 eV per atom and 25.0 Å³ per atom, and is listed with 20 atoms in its primitive cell. On its own mesh of k-points, that structure's gap is 1.3 eV in r²SCAN+rVV10.", "No moments survive from a start with parallel spins.", "The band gap is direct, at Γ."], "on_the_method": {"known_error": "On compounds with a large volume per atom in our tests, it missed measured formation enthalpies by 0.06 eV per atom and volumes by 1.7% on average. Its competing phases and elements may have used any of our builds. Put on one zero, their energies agreed within 0.13 meV per atom in nine of ten, but about one magnetic run in fifty ended in another state."}}, "run_times": {"relaxation_and_ground_state": ["The learned potential PET-MAD, first guess at the structure, which DFT may not use (20 atoms): 9 s on 4 vCPUs (Intel Xeon).", "r²SCAN+rVV10 single point, 2 runs (20 atoms): 6 s (18 k-points, spin-polarised) and 25 s (84 k-points) on 16 vCPUs.", "r²SCAN+rVV10 relaxation (20 atoms, 18 k-points, 5 steps): 8 s on 16 vCPUs (AMD EPYC).", "r²SCAN+rVV10 single point with band energies (20 atoms, 18 k-points, bands at 66 k-points): 16 s on 16 vCPUs (AMD EPYC).", "r²SCAN+rVV10 single point with band energies (20 atoms, 18 k-points, bands at 5 k-points): 33 s on 4 vCPUs (Intel Xeon).", "Together these used 17 vCPU-minutes."]}}